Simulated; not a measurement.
{"formula": "V6MoAl", "space_group": "Pm-3", "property": "Bader charges", "method": {"name": "r²SCAN, with Bader's analysis of the density", "program": "our DFT code", "known_error": "In our tests on over 100 crystals, our DFT code's and VASP's mean charges of an element differed by 0.01 e in the median, and by about 0.3 e at most, in perchlorates, where our DFT code's match a calculation with all the electrons."}, "notes": ["A Bader charge is not an oxidation state: in a salt it's usually smaller, and in an alloy it also counts how the atoms share the space.", "Our own script averages the atoms' charges, and gives any maximum of the density on a bond between two like atoms of a non-metal or metalloid to those atoms.", "Electrons between the atoms, as in an electride, count as an atom's unless the density has a maximum there."], "caution": "The crystal's structure or ground state is in some doubt; see the notes after the results.", "structure": {"cell": {"a": 4.796}, "sites": [["V", "6f", 0.2476, 0, 0.5], ["Mo", "1a", 0, 0, 0], ["Al", "1b", 0.5, 0.5, 0.5]], "relaxed_in": "r²SCAN", "starting_structure": "a guess, made by putting other elements into a known structure and scaling its cell"}, "values": {"mean_charges_e": {"V": 0.3, "Mo": -1.4, "Al": -0.37}, "mean_basin_volumes_Å3": {"V": 12.5, "Mo": 20.3, "Al": 14.8}}, "ground_state": {"method": "r²SCAN", "program": "our DFT code", "energy_above_hull_meV_per_atom": 87, "magnetic_order": "none"}, "notes_on_the_results": {"notes": ["The remaining notes are on the crystal's structure and ground state.", "Another structure of this formula, one from OQMD in space group Amm2, lies 39 meV per atom below the crystal."]}, "run_times": {"this_property": ["Our DFT code, r²SCAN single point with Bader charges (8 atoms, 864 k-points): 66 s on 4 vCPUs (Intel Xeon)."]}}